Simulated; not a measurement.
{"formula": "K2SrPbO4", "space_group": "P2/m", "property": "spin–orbit splittings at the band edges", "method": {"name": "r²SCAN with spin–orbit coupling", "program": "dft", "known_error": "In our tests on 11 semiconductors with no atom heavier than tellurium, r²SCAN's split-off energies were typically 5% under the measured ones (in Carrier and Wei, arXiv:cond-mat/0403409), while its gaps are usually too narrow, and its spin splittings have had only one test against measurement (Sakano et al., arXiv:1205.3005)."}, "notes": ["The bands, and so the gap, were made self-consistent with spin–orbit coupling, with no atom moved.", "The crystal has an inversion, which with time reversal keeps every level twofold, so no band's spins are split.", "Coordinates of k are in the reciprocal axes of the conventional cell.", "The remaining notes are on the crystal's structure and ground state.", "The gap in r²SCAN is typically 20 to 30% too narrow, by our tests."], "values": {"r²SCAN_gap_without_the_coupling_eV": 1.47, "r²SCAN_gap_with_the_coupling_eV": 1.49, "valence_top_at": "zone-boundary point k = (0.5, 0, −0.5)", "conduction_bottom_at": "Γ", "valence_spin_splitting_meV": 0, "valence_spin_splitting_coefficient_α_eV_Å": 0, "conduction_spin_splitting_meV": 0, "conduction_spin_splitting_coefficient_α_eV_Å": 0}, "structure": {"cell": {"a": 6.146, "b": 3.546, "c": 6.53, "beta": 108.72}, "sites": [["K", "1a", 0, 0, 0], ["K", "1e", 0.5, 0.5, 0], ["Sr", "1f", 0, 0.5, 0.5], ["Pb", "1g", 0.5, 0, 0.5], ["O", "2m", 0.2733, 0, 0.6914], ["O", "2n", 0.2857, 0.5, 0.2995]], "relaxed_in": "r²SCAN", "starting_structure": "a calculated one from the Alexandria database"}, "ground_state": {"method": "r²SCAN", "program": "dft", "energy_above_hull_meV_per_atom": 12, "magnetic_order": "none"}, "notes_on_the_results": {"notes": ["Without the coupling, neither edge is a threefold level that lies clear of the other bands, so no split-off energy is given."]}, "run_times": {"this_property": ["r²SCAN+SOC single point with band energies (8 atoms, 72 k-points, with a search for the band edges over many further k-points): 8 s on 16 vCPUs (Intel Xeon)."]}}